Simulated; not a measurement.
{"step": "Al(CH3)2Cl2* + RuCl(CO)3* → Ru(CH3)Cl(CO)3* + Al(CH3)Cl2*", "face": "RuAl(110)", "about": "Part of a network of reactions for the thermal atomic layer deposition of RuAl on itself. The slab was cut from the crystal at rev-vdW-DF2's lattice (a = 2.993 Å), and is 6.3 Å thick, with its lowest 50% of atoms held and Al and Ru outermost. In rev-vdW-DF2 its surface energy is 42% above that of the lowest face that was tried, (100), at chemical potentials midway between those of the film's equilibria with its two neighbouring solids. In rev-vdW-DF2's tests of this slab with Cl, CO and an adatom, a finer k-mesh than the energies' moved an energy of adsorption by up to 0.007 eV (0.4%), a wider cell (where the site was the same) by 0.01 eV (0.6%), and more held layers by 0.05 eV (2.7%), where the percentages are of those energies' mean size. The clean slab has no moment in rev-vdW-DF2, but r²SCAN+rVV10 has a magnetic state that is 1 meV an atom lower, which isn't used.", "method": "Plane-wave PAW DFT in our DFT code. rev-vdW-DF2 made the structures and vibrations, from starts that learned potentials proposed, and r²SCAN+rVV10, optB88-vdW and RPBE are single points on those structures. optB88-vdW is close kin to rev-vdW-DF2, so their agreement shows little, and RPBE has no dispersion, so it binds large fragments too weakly. A star marks what is adsorbed. Each fragment is alone in its cell on a clean face, where a film that grows is crowded and rough. Energies are electronic, with no zero-point energy unless they say so. The slab is Al56Ru56, with its lowest 56 atoms held, in a cell of 1.77 nm² by 25 Å, with a dipole correction. Its k-mesh is 2×2 shifted for structures and 3×3 shifted for energies, which are extrapolated from a Gaussian smearing of 0.2 eV. Each energy had a search for lower electronic states. rev-vdW-DF2's also tested for a magnet, and the other methods have spin only where it found one. Wavenumbers are with the slab held still, so by the reduced mass the stretch of a bond to one of its atoms is too low, by up to about half where that atom is much the lighter. Reactants and products are each at their lowest found, and apart, from runs that aren't among those timed here. Atoms count as bonded within 1.22 times the sum of their covalent radii plus 0.1 Å, and hollows of different stacking aren't told apart.", "search": "The learned potential PET-MAD began 36 scans and 80 guesses with the bonds half made, and refined the lowest, which it also tried at 24 other places. Another learned potential climbed from 32 copies of the lowest tops. DFT tried 2 of the lowest paths, and a lower one may exist. Moves between sites and conformers are taken to be faster than the step. One calculator jumped between all these structures, which is the likely cause of any warning on its trajectory's energy.", "known_errors": ["Against 15 barriers of small molecules on Ru, Rh, Ir and NiAl, derived from measurements (three are those of functionals that match molecular beams, one of them RPBE), the mean absolute error was 0.41 eV (46% of the mean size) in rev-vdW-DF2, 0.50 (55%) in r²SCAN+rVV10, 0.35 (39%) in optB88-vdW and 0.16 (18%) in RPBE. On average rev-vdW-DF2 put the 7 from the gas 0.56 eV (77%) too low, the 5 splittings on the surface 0.29 eV (31%) too low and the 3 recombinations 0.28 eV (22%) too high. In rev-vdW-DF2, 29 differences between them of over 0.2 eV (0.87 on average) were 58% off, and 86% had the right sign. So rev-vdW-DF2 missed our pass mark (0.2 eV and 25%, with differences under 50% off and 85% right in sign). RPBE met it. Trends between faces are barely tested. No measured case had a halogen, a precursor or a large ligand, or was on Mo or a silicide.", "In all 26 whole reactions that were checked against tabulated enthalpies (of metal halides, carbonyls and RuO₄), all four methods put the way from the gaseous precursor to the film too far uphill, by a mean 1.6 to 1.9 eV a molecule (47% to 57% of the mean size). Their spread doesn't show this error, and how it's shared among the steps is unknown.", "A random 162 steps were searched again on PET-MAD alone, about three times as hard and from another seed. In rev-vdW-DF2 its top was over 0.1 eV lower (about 14% of a typical barrier) in 24, and that much higher in 11. Only 10 of the lower ones were converged saddles that lead to the products, and those were at most 0.5 eV lower.", "As a test of the program alone, VASP made r²SCAN+rVV10 single points on the same structures for 1099 steps of smaller fragments without spin. Its barriers differed from our DFT code's by a mean 0.004 eV (0.6% of their mean size), and by at most 0.03."], "outcome": "The top is a saddle that was converged on DFT's forces, with a negative curvature along its mode. DFT relaxations from its two sides gave the structures before and after it. Those could stop at 0.05 eV/Å, so either may be a shelf and no true minimum.", "top_above_the_reactants_eV": {"rev-vdW-DF2": 2.34, "r²SCAN+rVV10": 2.6, "optB88-vdW": 2.04, "RPBE": 1.83, "range": "0.77 eV, 35% of their mean size (0.56 eV without RPBE)"}, "reaction_energy_eV": {"rev-vdW-DF2": -0.4, "r²SCAN+rVV10": -0.47, "optB88-vdW": -0.49, "RPBE": -0.63, "range": "0.23 eV, 46% of their mean size (0.09 eV without RPBE)", "signs": "agree"}, "rates": {"about": "By transition-state theory, at kT/h over the highest in free energy of the top and the two sides, with no tunnelling, diffusion or count of equivalent paths. Where two fragments meet, a constant is per site, and is to be multiplied by both coverages. The adsorbate's atoms vibrate harmonically on a rigid slab, with imaginary modes and those under 50 cm⁻¹ raised to that, which understates the entropy of what is loosely bound.", "°C": [200, 300, 400], "forward": {"rev-vdW-DF2_zero_point_change_to_the_top_eV": 0.05, "rev-vdW-DF2_prefactor_over_the_top_at_300_°C_per_s": "8.0e+13", "log10_rate_constant_per_s": {"rev-vdW-DF2": [-11.6, -7.1, -4.0], "r²SCAN+rVV10": [-14.4, -9.4, -5.9], "optB88-vdW": [-8.4, -4.5, -1.7], "RPBE": [-6.2, -2.7, -0.2], "range": [8.2, 6.7, 5.7], "range_without_RPBE": [6.0, 4.9, 4.2]}}, "backward": {"rev-vdW-DF2_zero_point_change_to_the_top_eV": -0.02, "rev-vdW-DF2_prefactor_over_the_top_at_300_°C_per_s": "5.7e+13", "log10_rate_constant_per_s": {"rev-vdW-DF2": [-15.3, -10.2, -6.6], "r²SCAN+rVV10": [-18.8, -13.1, -9.1], "optB88-vdW": [-13.1, -8.4, -5.0], "RPBE": [-12.3, -7.7, -4.5], "range": [6.5, 5.4, 4.6], "range_without_RPBE": [5.7, 4.7, 4.1]}}}, "in_rev-vdW-DF2": {"apart": {"Al(CH3)2Cl2*": "Al to 1 Al and 1 Ru; C to 2 Ru; H to 1 Ru; Cl to 1 Ru; Cl to 1 Al and 1 Ru", "RuCl(CO)3*": "Ru to 2 Al and 2 Ru; C to 1 Al and 2 Ru (×3); O to 1 Ru (×2); Cl to 2 Ru", "Al(CH3)Cl2*": "Al to 1 Al and 2 Ru; Cl to 1 Ru (×2)", "Ru(CH3)Cl(CO)3*": "Ru to 2 Al and 2 Ru; C to 1 Al and 2 Ru (×3); O to 1 Ru (×2); Cl to 2 Ru"}, "along_the_path": {"before": {"eV_against_the_top_on_the_structures_mesh": -1.29, "parting_Al1–C6_Å": 1.95, "forming_C6–Ru12_Å": 4.7, "bonded": "Cl to 1 Ru (×2); Ru to 2 Al and 2 Ru; C to 1 Al and 2 Ru (×2); O to 1 Ru (×2); Cl to 2 Ru"}, "top": {"eV_against_the_top_on_the_structures_mesh": 0.0, "parting_Al1–C6_Å": 2.22, "forming_C6–Ru12_Å": 2.48, "bonded": "Cl to 1 Ru; Ru to 2 Al and 2 Ru; C to 1 Al and 2 Ru (×2); O to 1 Ru (×2); Cl to 2 Ru"}, "after": {"eV_against_the_top_on_the_structures_mesh": -1.8, "parting_Al1–C6_Å": 5.56, "forming_C6–Ru12_Å": 2.16, "bonded": "Al to 1 Al and 2 Ru; Cl to 1 Ru (×2); Ru to 2 Al and 2 Ru; C to 1 Al and 2 Ru (×2); O to 1 Ru (×2); Cl to 2 Ru"}}, "at_the_top": {"bonds_to_the_slab_Å": {"Cl10–Ru(s)": [2.72], "Ru12–Al(s)": [2.57, 2.77], "Ru12–Ru(s)": [2.75, 3.0], "C13–Ru(s)": [2.14, 2.15], "C13–Al(s)": [2.34], "O14–Ru(s)": [2.21], "C15–Ru(s)": [2.07, 2.1], "C15–Al(s)": [2.23], "O16–Ru(s)": [2.23], "Cl19–Ru(s)": [2.47, 2.51]}, "own_bonds_Å": {"Al1–C2": 1.95, "Al1–C6": 2.22, "Al1–Cl10": 2.31, "Al1–Cl11": 2.16, "C6–Ru12": 2.48, "Ru12–C13": 2.0, "C13–O14": 1.25, "Ru12–C15": 2.17, "C15–O16": 1.25, "Ru12–C17": 1.92, "C17–O18": 1.15, "Ru12–Cl19": 2.68}, "bader_charge_e": -2.44, "bader_charges_e": {"Al1": 2.28, "C2": -0.71, "C6": -0.57, "Cl10": -0.76, "Cl11": -0.8, "Ru12": 0.28, "C13": 0.29, "O14": -1.06, "C15": 0.14, "O16": -1.04, "C17": 0.92, "O18": -1.1, "Cl19": -0.49}, "work_function_eV": {"clean": 4.91, "with_it": 5.03}, "d_band_centre_of_the_bonded_atoms_when_clean_eV": -0.83, "largest_move_of_a_slab_atom_Å": 0.25, "wavenumbers_cm-1": "292i 21 40 51 55 60 76 80 96 108 112 113 133 144 149 156 161 175 180 195 203 217 251 287 298 302 319 343 355 375 395 414 420 452 475 512 555 598 644 665 673 806 946 1177 1301 1339 1400 1402 1407 1434 1986 2921 2939 3020 3023 3109 3173", "structure_Å": "Al1 0.00 0.00 4.03; C2 -0.14 -0.73 5.83; H3 -1.12 -1.20 6.00; H4 0.00 0.05 6.59; H5 0.64 -1.50 5.99; C6 -1.57 1.55 3.76; H7 -2.37 1.09 4.34; H8 -0.97 2.35 4.19; H9 -1.29 1.10 2.80; Cl10 -0.34 -1.71 2.53; Cl11 1.90 0.74 3.31; Ru12 -2.80 2.86 2.06; C13 -3.13 0.96 1.52; O14 -3.56 -0.02 2.18; C15 -0.74 2.75 1.39; O16 0.20 3.05 2.15; C17 -4.39 2.99 3.12; O18 -5.34 3.04 3.78; Cl19 -2.63 5.53 2.12; Ru(s) 0.77 -2.08 0.07; Al(s) -1.67 4.05 -0.17; Al(s) -4.20 2.33 -0.04; Ru(s) -1.57 1.36 0.11; Ru(s) -4.05 4.87 0.21; Ru(s) -4.04 -0.30 0.04; Ru(s) 0.78 3.14 -0.01; Ru(s) -1.68 6.62 0.07"}}, "notes": ["Whatever has over nine atoms other than H is in a wider cell than the rest. Each energy is taken against its own cell's clean slab."], "doubts": ["Some of these results are doubtful; see the notes after them."], "notes_on_the_results": {"doubts": ["Al(CH3)2Cl2* is 0.29 eV higher in rev-vdW-DF2 in the lowest pose found with no bond past the usual limit."]}, "run_times": ["a search for a fragment's poses with the learned potential PET-MAD (123 atoms): 853 s on 16 vCPUs (Intel Xeon).", "a search for a step's saddles with the learned potential PET-MAD (131 atoms): 5,443 s on 16 vCPUs (Intel Xeon).", "rev-vdW-DF2 search for a saddle and its ends in our DFT code, with the learned potential PET-MAD choosing the steps (131 atoms): 10,115 s on 16 vCPUs (AMD EPYC).", "rev-vdW-DF2 relaxation of a slab in our DFT code (112 atoms): 59 s on 16 vCPUs (Intel Xeon).", "rev-vdW-DF2 single point on a slab in our DFT code, with a search for lower electronic states, 3 runs (112 to 131 atoms): 43 to 1,091 s each on 16 vCPUs (AMD EPYC, Intel Xeon).", "r²SCAN+rVV10 single point on a slab in our DFT code, with a search for lower electronic states, 2 runs (112 to 131 atoms): 177 to 391 s each on 16 vCPUs (AMD EPYC).", "optB88-vdW single point on a slab in our DFT code, with a search for lower electronic states, 2 runs (112 to 131 atoms): 96 to 302 s each on 16 vCPUs (AMD EPYC, Intel Xeon).", "RPBE single point on a slab in our DFT code, with a search for lower electronic states, 2 runs (112 to 131 atoms): 69 to 120 s each on 16 vCPUs (AMD EPYC, Intel Xeon).", "searches for saddles and their ends with a learned potential, and not DFT (131 atoms): 44 s on one shared H100.", "rev-vdW-DF2 force constants of an adsorbate by finite differences in our DFT code, 4 runs (131 atoms): 740 to 1,302 s each on 16 vCPUs (AMD EPYC, Intel Xeon)."]}